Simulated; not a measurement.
{"formula": "BaPd3Te2", "space_group": "C2/m", "property": "relaxed structure and formation energy", "method": {"name": "r²SCAN", "program": "dft", "known_error": "On compounds other than oxides and halides in our tests, it missed measured formation enthalpies by 0.06 eV per atom and volumes by 1.6% on average. Its competing phases and elements may have used any of our builds. Put on one zero, their energies agreed within 0.13 meV per atom in nine of ten, but about one magnetic run in fifty ended in another state."}, "notes": ["A learned potential took the relaxation's first steps, and DFT finished it. No distortion of lower symmetry was looked for, except any that an order of spins or orbitals brings, so the crystal may be unstable against one.", "The values with spin–orbit coupling rest on a further run, with no atom moved. All the others leave it out.", "The hull is built from a list of measured and predicted phases of these elements, in the same method. Most of those were relaxed by a learned potential and then loosely by DFT, which in a few left the potential's cell as it was.", "In our tests the cohesive energies of 22 transition metals missed by 0.4 eV per atom on average, and a compound carries its elements' errors in proportion.", "The states at the Fermi level are averaged over about 0.1 eV.", "A label such as Pd1 counts that element's sites, in the structure's order.", "Our list of phases has no other structure of this formula, so none was compared."], "values": {"formation_energy_eV_per_atom": -0.787, "energy_above_hull_meV_per_atom": 104, "cohesive_energy_eV_per_atom": 3.93, "band_gap_eV": 0.0, "states_at_fermi_level_per_eV_per_atom": 0.47, "unenhanced_sommerfeld_coefficient_mJ_per_K2_per_mol_of_atoms": 1.11, "density_g_per_cm3": 8.05, "volume_Å3_per_atom": 24.46, "magnetic_order": "none", "formation_energy_with_spin_orbit_eV_per_atom": -0.777, "band_gap_with_spin_orbit_eV": 0.0, "states_at_fermi_level_with_spin_orbit_per_eV_per_atom": 0.48, "dimensions_of_bonding": 3, "is_polar": false, "nearest_neighbours_Å": {"Pd–Te": 2.59, "Ba–Pd": 3.45}, "neighbours": {"Ba": "3 Pd (2 at 3.45 and 1 at 3.58 Å) and 7 Te at 3.46 to 3.72 Å", "Pd1": "3 Te (2 at 2.63 and 1 at 2.68 Å), 7 Pd at 2.85 to 3.52 Å and 1 Ba at 3.58 Å", "Pd2": "2 Te at 2.59 and 2.72 Å, 5 Pd (1 at 2.72, 2 at 2.97 and 2 at 3.23 Å) and 2 Ba at 3.45 Å [2 more Te at 3.38 Å]", "Pd3": "4 Te (2 at 2.67, 1 at 2.75 and 1 at 2.98 Å) and 3 Pd (1 at 2.72 and 2 at 2.85 Å) [PdTe₄ tetrahedron, uneven bonds, angles 106 to 118°]", "Te1": "4 Pd (1 at 2.59, 2 at 2.67 and 1 at 2.68 Å) and 3 Ba (2 at 3.46 and 1 at 3.49 Å)", "Te2": "5 Pd at 2.63 to 2.98 Å and 4 Ba (2 at 3.61 and 2 at 3.72 Å)"}, "lowest_mixture_of_other_formulas": [{"formula": "Pd5Te", "space_group": "C2/m", "share_of_atoms": 0.429, "formation_energy_eV_per_atom": -0.208, "structure_is_by_analogy": true}, {"formula": "BaTe", "space_group": "Fm-3m", "share_of_atoms": 0.333, "formation_energy_eV_per_atom": -2.121, "structure_is_from": "the Materials Project"}, {"formula": "Pd3Te2", "space_group": "R32", "share_of_atoms": 0.238, "formation_energy_eV_per_atom": -0.398, "structure_is_from": "OQMD"}], "energy_above_that_mixture_meV_per_atom": 104}, "structure": {"cell": {"a": 16.993, "b": 4.592, "c": 8.318, "beta": 115.26}, "sites": [["Ba", "4i", 0.1388, 0, 0.0755], ["Pd", "4i", 0.0561, 0, 0.4055], ["Pd", "4i", 0.3084, 0, 0.5838], ["Pd", "4i", 0.3927, 0, 0.3695], ["Te", "4i", 0.1962, 0, 0.7188], ["Te", "4i", 0.485, 0, 0.7644]], "relaxed_in": "r²SCAN", "before_relaxation": {"source": "a calculated one from the Alexandria database", "space_group": "C2/m", "cell": {"a": 17.15, "b": 4.613, "c": 8.292, "beta": 115.22}, "sites": [["Ba", "4i", 0.1413, 0, 0.0745], ["Pd", "4i", 0.0534, 0, 0.4012], ["Pd", "4i", 0.3098, 0, 0.5816], ["Pd", "4i", 0.3958, 0, 0.3635], ["Te", "4i", 0.195, 0, 0.7107], ["Te", "4i", 0.4842, 0, 0.7724]]}}, "notes_on_the_results": {"notes": ["Through its 7 Te, Ba shares faces with 3 Ba, edges with 4 Ba and 7 Pd, and corners with 18 Pd. Through its 3 Te, Pd1 shares edges with 2 Ba and 2 Pd, and corners with 7 Ba and 7 Pd (Pd–Te–Pd 74 to 122°). Through its 2 Te, Pd2 shares edges with 2 Ba, and corners with 3 Ba and 7 Pd (Pd–Te–Pd 57 to 129°). Through its 4 Te, Pd3 shares edges with 3 Ba and 3 Pd, and corners with 8 Ba and 8 Pd (Pd–Te–Pd 57 to 129°).", "The formation energy is relative to bcc Ba, fcc Pd (ferromagnetic in r²SCAN, unlike the real metal; the moments lower that metal by about 10 meV per Pd atom) and trigonal Te.", "No lower state came from starting with parallel spins."]}, "run_times": {"relaxation_and_ground_state": ["The learned potential PET-MAD, first guess at the structure, which DFT may not use (12 atoms): 11 s on 4 vCPUs (AMD EPYC).", "r²SCAN single point, 2 runs (12 atoms): 24 s (36 k-points, spin-polarised) and 32 s (135 k-points, light settings) on 4 vCPUs (Intel Xeon).", "r²SCAN single point, 3 runs (12 atoms): from 13 s (135 k-points, spin-polarised, light settings) to 27 s (324 k-points) on 16 vCPUs (Intel Xeon), summing to 59 s.", "r²SCAN relaxation (12 atoms, 135 k-points, 6 steps): 44 s on 16 vCPUs (Intel Xeon).", "r²SCAN single point with band energies (12 atoms, 160 k-points, bands at 214 k-points): 34 s on 16 vCPUs (Intel Xeon).", "r²SCAN single point with density of states (12 atoms, 80 k-points, 640-point k-mesh for the density of states): 42 s on 16 vCPUs (Intel Xeon).", "r²SCAN+SOC single point with density of states (12 atoms, 80 k-points, 640-point k-mesh for the density of states): 3.0 min on 16 vCPUs (Intel Xeon).", "Together these used 1.7 vCPU-hours."]}}